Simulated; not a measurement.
{"formula": "Ti2NbMo2", "space_group": "R-3m", "property": "magnetic moments under pressure", "method": {"name": "r²SCAN, from cells of slightly less and more volume with the shape and atoms relaxed, at 0 K", "program": "dft", "known_error": "In our tests of r²SCAN on three strongly magnetic metals, the net moment's fall with pressure was within 12% of the measured one in two of them, but three times too small in YFe₂, and in 29 crystals whose d ln m/d ln V was 1 or more, another meta-GGA found no magnetic order in half, and typically differed by a factor of two in the rest."}, "caution": "Some of these results are doubtful; see the notes after them.", "structure": {"cell": {"a": 4.509, "c": 13.996}, "sites": [["Ti", "6c", 0, 0, 0.2096], ["Nb", "3a", 0, 0, 0], ["Mo", "6c", 0, 0, 0.407]], "relaxed_in": "r²SCAN", "starting_structure": "a calculated one from the Open Quantum Materials Database"}, "values": {"log_moment_slope_with_log_volume": null, "hydrostatic_bulk_modulus_GPa": 176}, "ground_state": {"method": "r²SCAN", "program": "dft", "energy_above_hull_meV_per_atom": 0, "magnetic_order": "ferromagnetic", "kind_of_order_is_decided_in_this_method": false}, "notes_on_the_results": {"notes": ["With 2% less and more volume (steps of 0.02 in ln V), and the shape and atoms relaxed, in the same magnetic order, the pressure changes by +3.65 and −3.40 GPa, which is a bulk modulus of 176 GPa. Each 1% of volume changes a by 0.34% and c by 0.32%.", "The integral of the spin density's size, which is 0.08 μB per atom, changes by −11.77% when squeezed and by +5.90% when stretched. Those make no single slope, as where the spin state changes. The squeezed side alone gives a d ln m/d ln V of 5.89 and the stretched side 2.95, and neither counts as a result.", "The remaining notes are on the crystal's structure and ground state.", "The magnetic order is undecided, since the lowest states are too close to rank with confidence. DFT often gives a metal weak moments that the real one lacks, so this one's may not be real."]}, "run_times": {"this_property": ["r²SCAN relaxation in a fixed cell, 5 runs (5 atoms, 11×11×11 k-mesh, spin-polarised): from 12 s (1 step) to 18 s (3 steps) on 16 vCPUs (AMD EPYC), summing to 75 s."]}}